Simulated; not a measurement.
{"formula": "Ca5AuSn4", "space_group": "P4/mmm", "property": "relaxed structure and formation energy", "method": {"name": "r²SCAN", "program": "dft", "known_error": "On alloys and other crystals with few anions or none in our tests, it missed measured formation enthalpies by 0.05 eV per atom and volumes by 1.5% on average. Its competing phases and elements may have used any of our builds. Put on one zero, their energies agreed within 0.13 meV per atom in nine of ten, but about one magnetic run in fifty ended in another state."}, "notes": ["A learned potential took the relaxation's first steps, and DFT finished it. No distortion of lower symmetry was looked for, except any that an order of spins or orbitals brings, so the crystal may be unstable against one.", "The values with spin–orbit coupling rest on a further run, with no atom moved. All the others leave it out.", "The hull is built from a list of measured and predicted phases of these elements, in the same method. Most of those were relaxed by a learned potential and then loosely by DFT, which in a few left the potential's cell as it was.", "In our tests the cohesive energies of 22 transition metals missed by 0.4 eV per atom on average, and a compound carries its elements' errors in proportion.", "The states at the Fermi level are averaged over about 0.1 eV.", "A label such as Ca1 counts that element's sites, in the structure's order.", "The formation energy is relative to fcc Ca, fcc Au and grey Sn.", "Our list of phases has no other structure of this formula, so none was compared.", "r²SCAN puts grey tin, the reference for Sn, about 0.1 eV per atom too far below white tin, the metal (against the real difference in Mehl et al., arXiv:2010.07168). So a metal's formation energy can be about 0.1 eV too high for each Sn atom, as our fit to measured intermetallics also finds, with a wide scatter. That changes its energy above the hull only where elemental Sn is a competing phase."], "structure": {"cell": {"a": 3.535, "c": 21.571}, "sites": [["Ca", "1a", 0, 0, 0], ["Ca", "2g", 0, 0, 0.2087], ["Ca", "2g", 0, 0, 0.4144], ["Au", "1d", 0.5, 0.5, 0.5], ["Sn", "2h", 0.5, 0.5, 0.1044], ["Sn", "2h", 0.5, 0.5, 0.3127]], "relaxed_in": "r²SCAN", "before_relaxation": {"source": "a calculated one from the Alexandria database", "space_group": "P4/mmm", "cell": {"a": 3.571, "c": 21.458}, "sites": [["Ca", "1a", 0, 0, 0], ["Ca", "2g", 0, 0, 0.2093], ["Ca", "2g", 0, 0, 0.4145], ["Au", "1d", 0.5, 0.5, 0.5], ["Sn", "2h", 0.5, 0.5, 0.1043], ["Sn", "2h", 0.5, 0.5, 0.3125]]}}, "values": {"formation_energy_eV_per_atom": -0.718, "energy_above_hull_meV_per_atom": 54, "cohesive_energy_eV_per_atom": 3.41, "band_gap_eV": 0.0, "states_at_fermi_level_per_eV_per_atom": 0.37, "unenhanced_sommerfeld_coefficient_mJ_per_K2_per_mol_of_atoms": 0.87, "density_g_per_cm3": 5.37, "volume_Å3_per_atom": 26.95, "magnetic_order": "none", "formation_energy_with_spin_orbit_eV_per_atom": -0.719, "band_gap_with_spin_orbit_eV": 0.0, "states_at_fermi_level_with_spin_orbit_per_eV_per_atom": 0.36, "dimensions_of_bonding": 3, "is_polar": false, "nearest_neighbours_Å": {"Ca–Au": 3.11, "Ca–Sn": 3.32}, "neighbours": {"Ca1": "8 Sn at 3.36 Å and 4 Ca at 3.53 Å", "Ca2": "8 Sn at 3.36 Å and 4 Ca at 3.53 Å", "Ca3": "4 Au at 3.11 Å, 4 Sn at 3.32 Å and 4 Ca at 3.53 Å", "Au": "8 Ca at 3.11 Å and 4 Au at 3.53 Å", "Sn1": "8 Ca at 3.36 Å and 4 Sn at 3.53 Å [cuboctahedron]", "Sn2": "8 Ca (4 at 3.32 and 4 at 3.36 Å) and 4 Sn at 3.53 Å"}, "lowest_mixture_of_other_formulas": [{"formula": "CaSn", "space_group": "Cmcm", "share_of_atoms": 0.667, "formation_energy_eV_per_atom": -0.75, "structure_is_from": "the Materials Project"}, {"formula": "Ca3Au3Sn", "space_group": "Pnma", "share_of_atoms": 0.233, "formation_energy_eV_per_atom": -0.839, "structure_is_by_analogy": true}, {"formula": "Ca2Sn", "space_group": "Pnma", "share_of_atoms": 0.1, "formation_energy_eV_per_atom": -0.766, "structure_is_from": "the Materials Project"}], "energy_above_that_mixture_meV_per_atom": 54}, "notes_on_the_results": {"notes": ["The relaxed crystal is itself among the listed phases, one from Alexandria.", "No lower state came from starting with parallel or opposed spins."]}, "run_times": {"relaxation_and_ground_state": ["The learned potential PET-MAD, first guess at the structure, which DFT may not use (10 atoms): 13 s on 4 vCPUs (AMD EPYC).", "r²SCAN single point, 9 runs (10 atoms): from 10 s (128 k-points, light settings) to 26 s (128 k-points, spin-polarised, light settings) on 4 vCPUs (AMD EPYC), summing to 2.7 min.", "r²SCAN single point, 2 runs (20 atoms, spin-polarised, light settings): 16 s (81 k-points) and 18 s (64 k-points) on 16 vCPUs (AMD EPYC).", "r²SCAN relaxation, 2 runs (10 atoms, 4 steps): 8 s (144 k-points) and 12 s (392 k-points) on 16 vCPUs (AMD EPYC).", "r²SCAN single point with band energies (10 atoms, 162 k-points, bands at 100 k-points): 13 s on 16 vCPUs (AMD EPYC).", "r²SCAN single point with density of states (10 atoms, 98 k-points, 784-point k-mesh for the density of states): 30 s on 4 vCPUs (AMD EPYC).", "r²SCAN+SOC single point with density of states (10 atoms, 98 k-points, 784-point k-mesh for the density of states): 32 s on 16 vCPUs (AMD EPYC).", "Together these used 40 vCPU-minutes."]}}